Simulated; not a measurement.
{"material": "amorphous Ge₃₄S₅₅Te₁₁", "family": "infrared chalcogenide glasses", "design": {"base": "S", "second": "Ge", "second_percent": 34, "third": "Te", "third_percent": 11, "fourth": null, "fourth_percent": 0}, "nominal_atomic_percent": {"Ge": 34.0, "S": 55.0, "Te": 11.0}, "method": "A learned potential (a NEP) cooled 6 melts of about 100 atoms (starting temperature 1200 K) at 0.7 K/ps, under 0.3 GPa, and another, PET-MAD, annealed them. r²SCAN+rVV10 then relaxed each glass's atoms and volume at 0 K. The melts were cooled under a load, which was chosen to bring six trial glasses near their measured densities. So fast a quench leaves more disorder than a real glass has, and the composition may really crystallise or unmix. VASP then calculated the cells in r²SCAN+rVV10 at one k-point, without spin. A cell counts as relaxed if no force is over 0.15 eV/Å. A learned potential proposes how the ions follow a strain or a field, and directions in which it slides are pinned. That can leave one cell's modulus a fifth too high. The moduli are Voigt's averages, an upper bound. Neighbours are counted within 0.4 Å of the sum of their covalent radii but not across four-membered rings, and their means are over the atoms. The mean bond length averages each kind of bond's median. The formation energy is from the elements' crystals and molecules, whose runs had their own cutoff and k-meshes, with no correction. The electrons' responses are plain r²SCAN's. The spectrum is of independent electrons on a finer mesh, with the empty bands raised by HSE06's shift. Tauc's line is fitted where α is 100,000 to 400,000 per cm. The index is at 1550 nm, from that spectrum alone. The index leaves out the defects' absorption, below the Tauc gap or under 0.25 eV in r²SCAN. A nearly gapless cell's index can be a fifth from the others'.", "check_against_measurements": {"summary": "Against measurements on chalcogenide films and glasses, this method's mean error, and its root-mean-square error in a change, were: density 3% low and 4% (32 cases, and 1 with no value); Young's modulus 14% low and 20% (32 cases); index 7% high and 11% (18 cases); dielectric constant κ 4% high and 24% (8 cases, and 2 with no value); Tauc gap 22% low and 29% (27 cases). Over amorphous materials of all sorts, they were 1% high and 2% for 50 bond lengths, and 1% high and 13% for 53 coordination numbers. Between like materials the Tauc gap did no better than predicting no change. There were too few cases to judge dielectric constant κ. No formation energy or thermal conductivity was compared.", "properties": {"density": {"bar": "met", "least_change_taken_as_resolved": "10%"}, "Young's modulus": {"bar": "missed, with an error in a change of 20%, against a bar of 13% and 44% for predicting no change", "least_change_taken_as_resolved": "22%"}, "refractive index": {"bar": "missed, with an error in a change of 11%, against a bar of 3.5% and 22% for predicting no change", "least_change_taken_as_resolved": "13%"}, "mean bond length": {"bar": "missed, with an error in a change of 2.7% among films, against a bar of 2% and 22% for predicting no change", "least_change_taken_as_resolved": "4%"}, "mean coordination number": {"bar": "missed, with an error in a change of 13% (15% among films), against a bar of 10% and 69% for predicting no change", "least_change_taken_as_resolved": "17%"}}, "failed": {"Tauc gap, between like materials": "an error in a change of 29%, against a bar of 9% and 24% for predicting no change"}}, "remarks": ["Tauc's line is fitted to the cells' mean r²SCAN spectrum of independent electrons, raised by that much, where α is 100,000 to 400,000 cm⁻¹."], "density_g_per_cm3": {"mean": 3.275, "standard_error": 0.021, "cells": 6}, "youngs_modulus_gpa": {"mean": 19.542, "standard_error": 1.436, "cells": 6}, "refractive_index": {"mean": 2.382, "standard_error": 0.03, "cells": 4}, "static_dielectric_constant": {"mean": 8.659, "standard_error": 0.418, "cells": 4}, "tauc_gap_ev": {"mean": 1.71, "standard_error": 0.1, "cells": 4}, "mean_coordination": {"mean": 2.66, "standard_error": 0.013, "cells": 6}, "mean_bond_length_angstrom": {"mean": 2.301, "standard_error": 0.001, "cells": 6}, "formation_energy_ev_per_atom": {"mean": -0.226, "standard_error": 0.003, "cells": 6}, "reuss_lower_bound_on_youngs_modulus_gpa": 16.901, "neighbours": {"Ge": {"Ge": {"number": 0.196, "median_distance_angstrom": 2.492}, "S": {"number": 3.24, "median_distance_angstrom": 2.239}, "Te": {"number": 0.431, "median_distance_angstrom": 2.613}}, "S": {"Ge": {"number": 2.003, "median_distance_angstrom": 2.239}, "Te": {"number": 0.027, "median_distance_angstrom": 2.425}}, "Te": {"Ge": {"number": 1.333, "median_distance_angstrom": 2.613}, "S": {"number": 0.136, "median_distance_angstrom": 2.425}, "Te": {"number": 0.606, "median_distance_angstrom": 2.751}}}, "spectrum": {"note": "Near and below the gap it includes the defect states that so fast a quench leaves.", "photon_energy_ev": [0.7, 1.2, 1.7, 2.2, 2.7, 3.2, 3.7, 4.2, 4.7], "epsilon_2": [0.0, 0.002, 0.801, 1.255, 1.973, 3.03, 3.918, 4.93, 5.422]}, "notes_on_the_results": {"remarks": ["HSE06's highest filled and lowest empty levels at Γ, which may be a defect's, lie 1.41, 1.64, 1.49, 1.34 eV apart in the cells. It puts the six levels on each side of the gap 0.53 eV further apart, on average, than r²SCAN does.", "The cells' own indices are 2.361, 2.378, 2.463, 2.323, and those cells' mean density is 3.282 g/cm³."]}, "run_times": ["melt and quench on a learned NEP in LAMMPS, and an anneal on PET-MAD-S 1.6, 6 runs (100 atoms): 1,081 to 1,159 s each on 4 vCPUs (AMD EPYC).", "r²SCAN+rVV10 relaxation in VASP, 6 runs (100 atoms): 280 to 1,680 s each on 16 vCPUs (AMD EPYC).", "r²SCAN response to a field in VASP, 4 runs (100 atoms): 1,615 to 3,946 s each on 16 vCPUs (AMD EPYC).", "r²SCAN+rVV10 force constants in VASP, 4 runs (100 atoms): 460 to 725 s each on 16 vCPUs (AMD EPYC).", "r²SCAN+rVV10 elastic constants in VASP, 6 runs (100 atoms): 638 to 2,293 s each on 16 vCPUs (AMD EPYC, Intel Xeon).", "HSE06 levels in VASP, 4 runs (100 atoms): 131 to 314 s each on 16 vCPUs (AMD EPYC).", "r²SCAN optical spectrum in VASP, 4 runs (100 atoms): 540 to 1,828 s each on 16 vCPUs (AMD EPYC)."]}